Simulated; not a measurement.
{"material": "amorphous Ti₀.₆Sn₀.₄O₂ on GaN", "family": "amorphous insulators on GaN and silicon carbide", "design": {"channel": "GaN", "host": "Ti", "guest": "Sn", "share": 0.4, "nitrogen": 0}, "what": "one cell of amorphous Ti₀.₆Sn₀.₄O₂", "formula": "Sn14Ti21O70", "method": "Quenched from the melt with the learned potential PET-MAD, which also gave the vibrations, and relaxed with its cell in r²SCAN (our DFT code). The gap with vibrations is from one snapshot, so its difference from the gap at rest is noisy. A gap is at Γ. It passes over one filled level for every 20 anions, and up to as many empty ones that are spread over fewer than ten atoms. The optical permittivity is from r²SCAN in VASP.", "check_against_measurements": {"summary": "Barriers for holes were compared with 18 photoemission values from three groups, mostly of simple oxides on GaN. A change of insulator within one group's values was 0.63 eV off, against 1.03 eV for predicting no change, but among the metal oxides alone it was hardly better than predicting no change. Barriers for electrons failed the same check (1.6 eV off, no better than no change), and oxynitrides, the interface's own dipole and the other properties are unchecked.", "properties": {"barrier for holes": {"bar": "missed, with an error in a change of 0.63 eV, where 0.5 was allowed and predicting no change gives 1.03", "least_change_taken_as_resolved": "0.65 eV"}}, "failed": {"barrier for electrons": "an error in a change of 1.63 eV, against a bar of 0.50 and 1.60 for predicting no change"}}, "known_limit": "Against 12 measured cases on GaN and SiC, ten of this method's conduction edges were within about 0.8 eV, as often high as low. MgO's was about 3 eV too low, and that of an oxide of Al and Ti 1.5 eV too high. So a change in the barrier for electrons between insulators was no better than predicting none.", "caveats": ["By our own rule, a cell is partly crystallised if its cations' strongest Bragg peak is over half a perfect crystal's. Glassy ones have 0.15 to 0.4 of it, and some lie between.", "The hybrid's gaps of these glasses can miss those of real films by about 2 eV either way. Silica's is 9.9 eV against a measured 8.9 (Afanas'ev and Stesmans, 2000), and MgO's barriers on GaN are 2.3 eV for holes and 0.1 for electrons, against a measured 1.2 and 2.8 (Supardan and colleagues, 2019)."], "quench_ps": 14.4, "partly_crystallised": false, "density_g_cm3": 4.142, "optical_permittivity_zz": 3.903, "gap_ev": {"r2scan": 3.042, "hse06": 4.139, "dielectric_dependent_pbe0": 4.954, "dielectric_dependent_pbe0_with_vibrations": 4.722}, "cations": {"Sn": {"anions_around": 5.214, "median_bond_angstrom": 2.037}, "Ti": {"anions_around": 5.333, "median_bond_angstrom": 1.924}}, "largest_force_left_ev_angstrom": 0.043, "structure_from_learned_potential": {"lattice_angstrom": [[11.504, 0.0, 0.0], [0.0, 11.504, 0.0], [0.0, 0.0, 11.504]], "sites_fractional": [["O", 0.2522, 0.2646, 0.3466], ["Sn", 0.0813, 0.8203, 0.6823], ["Ti", 0.1476, 0.917, 0.0238], ["O", 0.3242, 0.2308, 0.5521], ["Sn", 0.422, 0.5893, 0.3803], ["O", 0.3934, 0.9939, 0.4931], ["O", 0.5015, 0.9128, 0.0528], ["Sn", 0.5787, 0.5469, 0.1575], ["O", 0.6301, 0.7279, 0.1601], ["O", 0.8647, 0.8239, 0.9372], ["Ti", 0.004, 0.5846, 0.8164], ["O", 0.7686, 0.8826, 0.7325], ["O", 0.8603, 0.685, 0.1387], ["Ti", 0.8427, 0.5359, 0.5888], ["O", 0.2975, 0.5209, 0.9348], ["O", 0.0196, 0.5698, 0.9837], ["O", 0.3371, 0.7887, 0.6306], ["O", 0.059, 0.8298, 0.129], ["O", 0.1603, 0.6766, 0.7659], ["Ti", 0.7921, 0.7421, 0.8112], ["O", 0.4148, 0.3045, 0.8343], ["O", 0.3158, 0.0442, 0.7701], ["Ti", 0.7638, 0.7819, 0.0686], ["O", 0.144, 0.7612, 0.527], ["O", 0.8944, 0.0942, 0.512], ["O", 0.122, 0.9885, 0.6486], ["O", 0.6622, 0.7534, 0.9222], ["Ti", 0.2718, 0.3848, 0.4593], ["O", 0.0649, 0.7021, 0.3], ["O", 0.5004, 0.3951, 0.1887], ["O", 0.2567, 0.8042, 0.029], ["Ti", 0.1622, 0.0655, 0.7949], ["Ti", 0.1546, 0.4616, 0.9879], ["Ti", 0.922, 0.9848, 0.9099], ["O", 0.1198, 0.4354, 0.3773], ["O", 0.1848, 0.5732, 0.1202], ["O", 0.7559, 0.1823, 0.6752], ["O", 0.5506, 0.9526, 0.8165], ["Ti", 0.5231, 0.8421, 0.9149], ["O", 0.4426, 0.1557, 0.357], ["Ti", 0.8064, 0.2399, 0.5137], ["O", 0.5958, 0.5864, 0.334], ["O", 0.4085, 0.5558, 0.7193], ["O", 0.6802, 0.1856, 0.4412], ["O", 0.9938, 0.1125, 0.8251], ["O", 0.5801, 0.9468, 0.318], ["Ti", 0.3241, 0.6858, 0.7424], ["Sn", 0.4555, 0.4679, 0.8604], ["O", 0.9118, 0.2937, 0.4026], ["O", 0.1858, 0.2238, 0.749], ["Ti", 0.8685, 0.2089, 0.7913], ["Sn", 0.1782, 0.1652, 0.1103], ["O", 0.0548, 0.2123, 0.2187], ["O", 0.9523, 0.7277, 0.757], ["Ti", 0.7534, 0.4547, 0.9257], ["Ti", 0.0592, 0.2792, 0.3582], ["O", 0.985, 0.0166, 0.0374], ["Sn", 0.379, 0.1923, 0.7136], ["O", 0.7748, 0.4025, 0.5602], ["O", 0.4208, 0.4224, 0.4255], ["Ti", 0.3057, 0.8516, 0.4756], ["Ti", 0.0923, 0.3491, 0.7026], ["O", 0.2662, 0.7978, 0.3336], ["O", 0.8314, 0.5835, 0.8587], ["O", 0.9656, 0.4983, 0.6885], ["Ti", 0.1278, 0.8814, 0.284], ["Sn", 0.604, 0.0035, 0.1553], ["O", 0.7622, 0.779, 0.4016], ["O", 0.196, 0.0691, 0.9649], ["Sn", 0.5525, 0.0699, 0.467], ["O", 0.0828, 0.908, 0.8581], ["O", 0.5296, 0.1311, 0.6446], ["Ti", 0.4619, 0.2473, 0.2187], ["Sn", 0.6674, 0.039, 0.7244], ["O", 0.2699, 0.5696, 0.4594], ["Sn", 0.7842, 0.8331, 0.5596], ["Sn", 0.3344, 0.6527, 0.0538], ["Sn", 0.1021, 0.6087, 0.4378], ["O", 0.9368, 0.5877, 0.4784], ["O", 0.1099, 0.1634, 0.4665], ["O", 0.1511, 0.3195, 0.0319], ["O", 0.0024, 0.9422, 0.352], ["Sn", 0.6097, 0.7689, 0.3323], ["O", 0.107, 0.4466, 0.8334], ["O", 0.2003, 0.9771, 0.4236], ["Ti", 0.0229, 0.0164, 0.4947], ["O", 0.7595, 0.6749, 0.6441], ["O", 0.7171, 0.4851, 0.074], ["O", 0.1824, 0.4091, 0.5952], ["O", 0.4006, 0.7461, 0.8729], ["Sn", 0.0298, 0.6611, 0.1364], ["O", 0.1875, 0.9954, 0.1757], ["O", 0.3445, 0.2006, 0.1327], ["O", 0.7533, 0.928, 0.1233], ["O", 0.4933, 0.5773, 0.0028], ["O", 0.782, 0.0735, 0.8655], ["O", 0.4653, 0.7523, 0.4333], ["O", 0.9481, 0.878, 0.5749], ["Ti", 0.2813, 0.1268, 0.4359], ["O", 0.5877, 0.1687, 0.1564], ["O", 0.6247, 0.4438, 0.8437], ["O", 0.4143, 0.6285, 0.2074], ["O", 0.957, 0.2738, 0.6696], ["O", 0.8432, 0.3275, 0.893], ["O", 0.6576, 0.9595, 0.5602]]}, "structure_after_r2scan": {"lattice_angstrom": [[11.586, 0.132, -0.058], [0.132, 11.104, -0.148], [-0.058, -0.148, 11.805]], "sites_fractional": [["O", 0.2373, 0.251, 0.3545], ["Sn", 0.0793, 0.8104, 0.6692], ["Ti", 0.1682, 0.9097, 0.024], ["O", 0.323, 0.2308, 0.5508], ["Sn", 0.4242, 0.5721, 0.3622], ["O", 0.3948, 0.9834, 0.4944], ["O", 0.4908, 0.9182, 0.0567], ["Sn", 0.5822, 0.5487, 0.1454], ["O", 0.6344, 0.731, 0.1617], ["O", 0.8641, 0.847, 0.9441], ["Ti", 0.0077, 0.5901, 0.8201], ["O", 0.7692, 0.8932, 0.7304], ["O", 0.8617, 0.6964, 0.1298], ["Ti", 0.8471, 0.5378, 0.5928], ["O", 0.3051, 0.4842, 0.9568], ["O", 0.023, 0.5695, 0.9809], ["O", 0.3446, 0.7745, 0.6137], ["O", 0.0739, 0.8256, 0.1237], ["O", 0.1667, 0.6829, 0.7613], ["Ti", 0.7973, 0.7609, 0.8212], ["O", 0.435, 0.2908, 0.8324], ["O", 0.3175, 0.0346, 0.7634], ["Ti", 0.7589, 0.798, 0.0691], ["O", 0.1487, 0.7522, 0.521], ["O", 0.8846, 0.0849, 0.5143], ["O", 0.1126, 0.983, 0.6605], ["O", 0.6649, 0.7705, 0.9251], ["Ti", 0.2648, 0.377, 0.4551], ["O", 0.0567, 0.6974, 0.2972], ["O", 0.4861, 0.4043, 0.1631], ["O", 0.2692, 0.7841, 0.012], ["Ti", 0.1697, 0.0586, 0.8062], ["Ti", 0.1501, 0.4466, 0.9838], ["Ti", 0.9414, 0.0038, 0.9249], ["O", 0.1144, 0.4295, 0.3768], ["O", 0.1786, 0.5573, 0.123], ["O", 0.7584, 0.1894, 0.6778], ["O", 0.5644, 0.9905, 0.8379], ["Ti", 0.5238, 0.864, 0.9146], ["O", 0.428, 0.1449, 0.3579], ["Ti", 0.7994, 0.2394, 0.5147], ["O", 0.5974, 0.5718, 0.3211], ["O", 0.4001, 0.5457, 0.7333], ["O", 0.6713, 0.1879, 0.4454], ["O", 0.0114, 0.1258, 0.8367], ["O", 0.5784, 0.9427, 0.3222], ["Ti", 0.3308, 0.692, 0.7374], ["Sn", 0.4592, 0.4606, 0.8674], ["O", 0.9019, 0.2916, 0.408], ["O", 0.1965, 0.2258, 0.7501], ["Ti", 0.8783, 0.2138, 0.7892], ["Sn", 0.1582, 0.1593, 0.1106], ["O", 0.0456, 0.2136, 0.2261], ["O", 0.9575, 0.741, 0.767], ["Ti", 0.7582, 0.4657, 0.9214], ["Ti", 0.0488, 0.2712, 0.3657], ["O", 0.0086, 0.0469, 0.0502], ["Sn", 0.3755, 0.189, 0.7108], ["O", 0.7713, 0.4045, 0.5657], ["O", 0.4109, 0.3935, 0.3775], ["Ti", 0.312, 0.8367, 0.4693], ["Ti", 0.0978, 0.3496, 0.6985], ["O", 0.2626, 0.7853, 0.3266], ["O", 0.8357, 0.5982, 0.8627], ["O", 0.9654, 0.5005, 0.6964], ["Ti", 0.132, 0.8789, 0.2813], ["Sn", 0.5836, 0.0107, 0.1671], ["O", 0.7559, 0.7629, 0.4113], ["O", 0.2196, 0.063, 0.9695], ["Sn", 0.5473, 0.0687, 0.4667], ["O", 0.0888, 0.9128, 0.8775], ["O", 0.5261, 0.1335, 0.6393], ["Ti", 0.4334, 0.2702, 0.232], ["Sn", 0.667, 0.05, 0.7222], ["O", 0.2762, 0.5581, 0.4459], ["Sn", 0.7816, 0.8313, 0.5619], ["Sn", 0.3286, 0.6292, 0.0648], ["Sn", 0.1017, 0.6048, 0.4313], ["O", 0.9432, 0.5864, 0.4882], ["O", 0.1017, 0.1569, 0.4751], ["O", 0.1129, 0.3045, 0.0199], ["O", 0.0063, 0.9464, 0.3487], ["Sn", 0.6105, 0.76, 0.3319], ["O", 0.1189, 0.4528, 0.8287], ["O", 0.2011, 0.9654, 0.4294], ["Ti", 0.0177, 0.0115, 0.4946], ["O", 0.7643, 0.6768, 0.6503], ["O", 0.7223, 0.4869, 0.0679], ["O", 0.1764, 0.4143, 0.5878], ["O", 0.4159, 0.7758, 0.8416], ["Sn", 0.0268, 0.6577, 0.1355], ["O", 0.1982, 0.991, 0.1789], ["O", 0.314, 0.2293, 0.1466], ["O", 0.739, 0.9471, 0.127], ["O", 0.4907, 0.5906, 0.9968], ["O", 0.8039, 0.0851, 0.8644], ["O", 0.4646, 0.7395, 0.4241], ["O", 0.9476, 0.862, 0.5633], ["Ti", 0.2812, 0.1141, 0.4393], ["O", 0.5598, 0.1802, 0.174], ["O", 0.6283, 0.4507, 0.8444], ["O", 0.417, 0.6367, 0.2057], ["O", 0.967, 0.2686, 0.6677], ["O", 0.857, 0.3417, 0.8849], ["O", 0.6533, 0.9583, 0.5621]]}, "run_times": ["r²SCAN and HSE06 on the channel's crystal in our DFT code (4 atoms): 11 s on 16 vCPUs (Intel Xeon).", "melt, quench and vibrations of the glass with PET-MAD, 6 runs (105 atoms): 1,969 to 2,118 s each on 4 vCPUs (AMD EPYC).", "r²SCAN relaxation of the glass in our DFT code, 6 runs (105 atoms): 303 to 502 s each on 16 vCPUs (Intel Xeon).", "levels of the glass in our DFT code, once with HSE06 and twice with dielectric-dependent PBE0, 6 runs (105 atoms): 465 to 864 s each on 16 vCPUs (Intel Xeon).", "melt and quench of the insulator on the channel with PET-MAD, 10 runs (288 atoms): 714 to 1,967 s each on 16 vCPUs (AMD EPYC, Intel Xeon).", "r²SCAN relaxation of the stack in our DFT code, 10 runs (378 atoms): 444 to 991 s each on 16 vCPUs (Intel Xeon)."]}